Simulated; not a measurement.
{"formula": "MgZr3Co4", "space_group": "R-3m", "property": "plasma frequency and Fermi velocity", "method": {"name": "r²SCAN", "program": "The DFT code and BoltzTraP2 26.3.1", "known_error": "In our tests on 28 metals, its plasma frequencies missed the measured ones by 13% in the median and were mostly too high, most of all in the magnets Fe and FeSn, at 1.7 and 2.6 times the measured."}, "notes": ["BoltzTraP2 interpolated the bands from 512 irreducible k-points. The sums over the Fermi surface are at 300 K, without spin–orbit coupling. The plasma frequency is Drude's, unscreened. All electrons are taken to have one mean free path λ, which isn't calculated. Correlations that make electrons heavier are left out.", "These are the figures of the magnetic order that is given, and can change much with that order.", "The remaining notes are on the crystal's structure and ground state.", "r²SCAN puts the magnetic metals Cr, Fe and Co too low in energy beside many of their compounds, so one that has been made can seem unstable, most of all where that element is among its competing phases.", "r²SCAN can give a metal moments that are too large, or that the real one lacks, and can choose the wrong order."], "values": {"plasma_frequency_eV": 3.74, "rms_fermi_velocity_1e5_m_per_s": 4.69, "resistivity_times_mean_free_path_1e-16_ohm_m2": 17.1, "lowest_plasma_frequency_eV": 3.72, "highest_plasma_frequency_eV": 3.75, "resistivity_times_mean_free_path_along_best_axis_1e-16_ohm_m2": 16.9, "resistivity_times_mean_free_path_along_worst_axis_1e-16_ohm_m2": 17.4, "spin_polarisation_of_current_percent": 52}, "structure": {"cell": {"a": 4.459, "c": 21.884}, "sites": [["Mg", "3a", 0, 0, 0], ["Zr", "3b", 0, 0, 0.5], ["Zr", "6c", 0, 0, 0.2555], ["Co", "6c", 0, 0, 0.1276], ["Co", "6c", 0, 0, 0.3783]], "relaxed_in": "r²SCAN", "starting_structure": "a guess, made by putting other elements into a known structure and scaling its cell"}, "ground_state": {"method": "r²SCAN", "program": "dft", "energy_above_hull_meV_per_atom": 12, "magnetic_order": "ferromagnetic"}, "notes_on_the_results": {"notes": ["The plasma frequency is 3.75 eV in the ab plane and 3.72 along c, with a root mean square of 3.74.", "The resistivity times λ is 16.9 × 10⁻¹⁶ Ω m² in the ab plane and 17.4 along c, with a harmonic mean of 17.1.", "The mean plasma frequency is 3.26 eV for the majority spin and 1.84 eV for the minority spin, which add in squares. In these sums the two spins have 0.29 and 0.09 states per eV and atom, with root-mean-square velocities of 4.71 and 4.65 × 10⁵ m/s. With one relaxation time, the current's spin polarisation is 52%, in favour of the majority spin."]}, "run_times": {"this_property": ["r²SCAN single point with band energies, 5 runs (8 atoms, 864 k-points, spin-polarised): from 18 s (bands at 88 k-points) to 25 s (bands at 320 k-points) on 16 vCPUs (AMD EPYC), summing to 1.8 min.", "BoltzTraP2, band interpolation and Boltzmann transport, 3 runs (8 atoms, 7 bands): from 5 s (88 irreducible k-points) to 8 s (512 irreducible k-points) on 4 vCPUs (AMD EPYC), summing to 19 s.", "Together these used 29 vCPU-minutes."]}}